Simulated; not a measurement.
{"formula": "RbSb", "space_group": "P2_12_12_1", "property": "Bader charges", "method": {"name": "r²SCAN+rVV10, with Bader's analysis of the density", "program": "our DFT code", "known_error": "In our tests on over 100 crystals, our DFT code's and VASP's mean charges of an element differed by 0.01 e in the median, and by about 0.3 e at most, in perchlorates, where our DFT code's match a calculation with all the electrons."}, "notes": ["A Bader charge is not an oxidation state: in a salt it's usually smaller, and in an alloy it also counts how the atoms share the space.", "Our own script averages the atoms' charges, and gives any maximum of the density on a bond between two like atoms of a non-metal or metalloid to those atoms.", "The values leave out spin–orbit coupling.", "The remaining notes are on the crystal's structure and ground state.", "Without spin–orbit coupling, a narrow gap in r²SCAN+rVV10 of a compound of Sb, Te, Hg or Tl can be too wide as well as too narrow."], "structure": {"cell": {"a": 7.188, "b": 7.288, "c": 12.781}, "sites": [["Rb", "4a", 0.0909, 0.101, 0.4177], ["Rb", "4a", 0.1756, 0.3388, 0.7844], ["Sb", "4a", 0.0891, 0.554, 0.533], ["Sb", "4a", 0.177, 0.1694, 0.1214]], "relaxed_in": "r²SCAN+rVV10", "starting_structure": "a measured one from the Crystallography Open Database"}, "values": {"mean_charges_e": {"Rb": 0.74, "Sb": -0.74}, "mean_basin_volumes_Å3": {"Rb": 31.9, "Sb": 51.5}}, "ground_state": {"method": "r²SCAN+rVV10", "program": "our DFT code", "energy_above_hull_meV_per_atom": 0, "magnetic_order": "none"}, "run_times": {"this_property": ["Our DFT code, r²SCAN+rVV10 single point with Bader charges (16 atoms, 72 k-points): 20 s on 16 vCPUs (AMD EPYC)."]}}